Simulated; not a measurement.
{"formula": "InP3O9", "space_group": "Cc", "property": "electronic permittivity and Born charges", "method": {"name": "HSE06 perturbation theory, with the ions held, on the structure from r²SCAN", "program": "dft", "known_error": "In our tests of HSE06 on 19 crystals without moments, the electronic permittivity was typically 2% from the measured one, and at worst 35% too low."}, "notes": ["The indices and the reflectance, at normal incidence, hold well below the gap and above the vibrations, and the polarisability is by Clausius and Mossotti's relation. A single permittivity is a mean over directions, and the single index and the reflectance follow from the mean electronic permittivity. The principal indices are listed lowest first, and the birefringence is their spread.", "Tensors have x along a and y in the plane of a and b, and a Born tensor is that of the atom at its site's listed position, with a row for each direction of the field. An element's sites are numbered in the structure's order.", "The structure's stability wasn't tested in HSE06.", "The remaining notes are on the crystal's structure and ground state.", "The gap in r²SCAN is typically 20 to 30% too narrow, by our tests."], "structure": {"cell": {"a": 13.616, "b": 6.611, "c": 9.703, "beta": 127.56}, "sites": [["In", "4a", 0, 0.2352, 0], ["P", "4a", 0.1447, 0.1045, 0.8289], ["P", "4a", 0.2438, 0.4291, 0.7293], ["P", "4a", 0.355, 0.0835, 0.671], ["O", "4a", 0.0367, 0.1198, 0.831], ["O", "4a", 0.1359, 0.0478, 0.2086], ["O", "4a", 0.1605, 0.4167, 0.0973], ["O", "4a", 0.1685, 0.3211, 0.785], ["O", "4a", 0.2599, 0.2599, 0.6267], ["O", "4a", 0.27, 0.073, 0.0189], ["O", "4a", 0.3661, 0.4944, 0.8902], ["O", "4a", 0.397, 0.0142, 0.3372], ["O", "4a", 0.4523, 0.1621, 0.6598]], "relaxed_in": "r²SCAN", "starting_structure": "a calculated one from the Materials Project"}, "values": {"electronic_permittivity": 2.49, "refractive_index": 1.58, "principal_refractive_indices": [1.568, 1.581, 1.587], "birefringence": 0.02, "reflectance_below_the_gap": 0.05, "electronic_polarisability_Å3_per_formula_unit": 13.7, "electronic_permittivity_tensor": [[2.51, 0, -0.02], [0, 2.5, 0], [-0.02, 0, 2.46]], "born_charges_e": [{"site": "In", "mean": 3.65, "tensor": [[3.74, 0.02, -0.32], [0.07, 3.64, -0.04], [0.38, -0.11, 3.57]]}, {"site": "P1", "mean": 3.78, "tensor": [[3.77, 0.66, 0.03], [-0.42, 3.66, -0.28], [-0.37, 0.1, 3.9]]}, {"site": "P2", "mean": 3.76, "tensor": [[3.74, -0.36, 0.18], [0.43, 4.15, 0.23], [-0.06, -0.23, 3.4]]}, {"site": "P3", "mean": 3.76, "tensor": [[3.86, -0.01, 0.37], [0.05, 3.64, -0.25], [-0.58, 0.56, 3.78]]}, {"site": "O1", "mean": -1.59, "tensor": [[-2.44, 0.22, 0.34], [0.4, -1.11, -0.1], [0.36, -0.13, -1.21]]}, {"site": "O2", "mean": -1.59, "tensor": [[-1.21, 0.03, 0.07], [-0.22, -1.71, 0.74], [0.23, 0.81, -1.84]]}, {"site": "O3", "mean": -1.59, "tensor": [[-1.38, -0.48, -0.44], [-0.43, -1.84, -0.7], [-0.43, -0.64, -1.56]]}, {"site": "O4", "mean": -1.8, "tensor": [[-2.04, -1.14, 0.41], [-1.1, -2.3, 0.41], [0.49, 0.49, -1.05]]}, {"site": "O5", "mean": -1.77, "tensor": [[-1.88, 1.2, 0.19], [1.08, -2.33, -0.26], [0.36, -0.4, -1.11]]}, {"site": "O6", "mean": -1.81, "tensor": [[-1.13, 0.22, -0.56], [0.36, -1.4, 0.95], [-0.54, 0.9, -2.9]]}, {"site": "O7", "mean": -1.6, "tensor": [[-1.45, -0.37, -0.65], [-0.54, -1.59, -0.71], [-0.55, -0.43, -1.76]]}, {"site": "O8", "mean": -1.61, "tensor": [[-1.17, -0.03, 0.02], [0.12, -1.61, -0.82], [0.24, -0.75, -2.04]]}, {"site": "O9", "mean": -1.6, "tensor": [[-2.4, -0.55, 0.35], [-0.53, -1.21, 0.16], [0.46, 0.1, -1.19]]}]}, "ground_state": {"method": "r²SCAN", "program": "dft", "energy_above_hull_meV_per_atom": 0, "magnetic_order": "none"}, "run_times": {"this_property": ["HSE06 single point (26 atoms, 12 k-points): 26 s on 16 vCPUs (AMD EPYC).", "HSE06 DFPT permittivity and Born charges with their ground state (26 atoms, 12 k-points): 9.1 min on 16 vCPUs (AMD EPYC).", "Together these used 2.5 vCPU-hours."]}}